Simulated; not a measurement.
{"formula": "Gd2RuAl3", "space_group": "P6_3/mmc", "property": "electric field gradients and quadrupole couplings", "method": {"name": "r²SCAN", "program": "dft", "known_error": "In our tests on 74 crystals, none a known magnet or with a U, 83 quadrupole couplings lay typically 10% from the measured ones, but small ones can be far off, and in four salts with nearly degenerate d orbitals Fe's Mössbauer splittings were mostly 1.6 to 3 times too large."}, "notes": ["The gradients are for atoms at rest. Vzz is the tensor's principal value of largest size. A coupling is the size of eQVzz/h, for the isotope's tabulated quadrupole moment Q (Stone, IAEA, INDC(NDS)-0833, 2021).", "Spin–orbit coupling is left out, which can move the gradients at and beside Gd. In our tests it moved some heavy elements' by next to nothing, and Bi's in Bi₂Se₃ by over half.", "The gradient at Gd is less sure than the known error says: in our tests on three metals, Gd's was 0.4 to 1.6 times the measured one.", "The gradients are those of the magnetic state, whose order, uneven filling of the orbitals or slight distortion can give a site a gradient or an asymmetry that the structure's symmetry forbids. Where it makes a site's atoms differ, the largest is given. An NQR line leaves out the hyperfine field of that order, which would split it.", "The remaining notes are on the crystal's structure and ground state.", "r²SCAN can choose the wrong magnetic order in a metal."], "caution": "Some of these results are doubtful; see the notes after them.", "values": {"sites": {"Gd": {"Vzz_1e21_V_per_m2": 9.13, "asymmetry": 0.0, "isotope": "155Gd", "quadrupole_coupling_size_MHz": 280, "highest_NQR_line_MHz": 140}, "Ru": {"Vzz_1e21_V_per_m2": 0.75, "asymmetry": 0.0, "isotope": "101Ru", "quadrupole_coupling_size_MHz": 8.36, "highest_NQR_line_MHz": 2.51}, "Al": {"Vzz_1e21_V_per_m2": -2.17, "asymmetry": 0.08, "Vzz_axis": "along c", "isotope": "27Al", "quadrupole_coupling_size_MHz": 7.68, "highest_NQR_line_MHz": 2.3}}}, "structure": {"cell": {"a": 5.531, "c": 8.819}, "sites": [["Gd", "4f", "1/3", "2/3", 0.053], ["Ru", "2a", 0, 0, 0], ["Al", "6h", 0.8393, 0.6786, 0.25]], "relaxed_in": "r²SCAN", "starting_structure": "a calculated one from the Alexandria database"}, "ground_state": {"method": "r²SCAN", "program": "dft", "energy_above_hull_meV_per_atom": 0, "magnetic_order": "ferromagnetic", "kind_of_order_is_decided_in_this_method": false}, "notes_on_the_results": {"notes": ["By Löwdin's projections, Al's p orbital along the axis of Vzz holds 0.87 electrons, and the two across it 0.73 each on average. These counts move charge from anions to cations, so they compare only between sites with like neighbours, and to about 0.03 electron. In our tests an imbalance of under 0.2 electron followed the gradient poorly.", "At Gd and Ru, a coarser mesh of k-points may change the gradient by up to a quarter, or by 0.04 × 10²¹ V/m² where it is small.", "The remaining notes are on the crystal's structure and ground state.", "The magnetic order is undecided, since the lowest states are too close to rank with confidence."]}, "run_times": {"this_property": ["r²SCAN single point with electric field gradients, 2 runs (12 atoms, spin-polarised): 55 s (1,152 k-points) and 78 s (486 k-points) on 16 vCPUs (Intel Xeon).", "r²SCAN single point (12 atoms, 600 k-points, spin-polarised): 61 s on 16 vCPUs (Intel Xeon).", "Together these used 52 vCPU-minutes."]}}